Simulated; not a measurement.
{"series": "Core levels after adsorption of the hydrides of C, N, O and F on fluorinated monoclinic HfO₂(-111), with 18.3 F per nm²", "what_changes": "the element", "about": "These values are gathered from the members' own records, and the series may have further members that aren't given here. A pair of members is compared in the methods that have both. The methods disagree on it if two put it in opposite orders, each by more than any stated margin, and it's otherwise too close to tell if one is within that margin. Signs are counted likewise. A percentage is null where the mean size is within the margin. Agreement between methods doesn't show that they're right.", "quantities": [{"quantity": "shift of the named atom's line from the free molecule's, in eV", "methods_and_checks": ["Plane-wave PAW DFT in VASP 6.6.1, as the difference of total energies with and without a core hole, corrected on a surface for the hole's periodic images. Each functional takes the same structure, which r²SCAN+rVV10 in our DFT code relaxed, mostly from a learned potential's proposal. Each element's binding energies are tied to one measured line, so the functionals' agreement on their size shows little, and it's their changes between members that test them. The runs have a frozen core, and on our test molecules r²SCAN's 2p shifts of Al, Si, P and S were on average 6 to 7% larger than all-electron PySCF's, by up to 0.6 eV, and some metals' were off by as large a share or more. A small shift whose initial- and final-state parts nearly cancel can be off by a larger one. A member with unlike atoms of an element gives the sort that its note names. Unless the quantity names an element, that atom can be of another element from one member to the next, as the one that binds comes first. Outside metals each face has its own zero, its vacuum level, so a change of binding energy between faces includes that of their potentials, and spectra wouldn't show it as it stands. Members can differ in their site and coverage, and their own records have the known errors."], "members": [{"member": "NH3", "note": "1s of N in NH3, bonded to 3 H, and to Hf of the surface; counted from free NH3's N bonded to 3 H; its sort is unchecked against measurements", "r²SCAN": 1.36, "HSE06": 1.44, "PBEsol": 1.23}, {"member": "H2O", "note": "1s of O in H2O, bonded to 2 H, and to Hf of the surface; counted from free H2O's O bonded to 2 H; its sort is unchecked against measurements", "r²SCAN": 0.98, "HSE06": 1.03, "PBEsol": 0.81}, {"member": "HF", "note": "1s of F in HF, bonded to H, and to Hf of the surface; counted from free HF's F bonded to H; its sort is unchecked against measurements", "r²SCAN": -0.62, "HSE06": -0.62, "PBEsol": -0.8}], "agreement": {"margin": 0.1, "all methods": {"on_each_member's_sign": {"agree": 3, "disagree": 0}, "on_each_pair's_order": {"agree": 3, "disagree": 0}}, "HSE06 against r²SCAN": {"on_each_member's_sign": {"agree": 3, "disagree": 0}, "on_each_pair's_order": {"agree": 3, "disagree": 0}, "mean_difference": 0.0433, "mean_absolute_difference_as_percent_of_the_mean_size": 4.4, "mean_absolute_difference_in_changes_between_members_as_percent_of_their_mean_size": 4.0}, "PBEsol against r²SCAN": {"on_each_member's_sign": {"agree": 3, "disagree": 0}, "on_each_pair's_order": {"agree": 3, "disagree": 0}, "mean_difference": -0.16, "mean_absolute_difference_as_percent_of_the_mean_size": 16.2, "mean_absolute_difference_in_changes_between_members_as_percent_of_their_mean_size": 2.5}}}, {"quantity": "shift from the substrate's own line, of a surface atom that the species has changed, in eV", "methods_and_checks": ["Plane-wave PAW DFT in VASP 6.6.1, as the difference of total energies with and without a core hole, corrected on a surface for the hole's periodic images. Each functional takes the same structure, which r²SCAN+rVV10 in our DFT code relaxed, mostly from a learned potential's proposal. Each element's binding energies are tied to one measured line, so the functionals' agreement on their size shows little, and it's their changes between members that test them. The runs have a frozen core, and on our test molecules r²SCAN's 2p shifts of Al, Si, P and S were on average 6 to 7% larger than all-electron PySCF's, by up to 0.6 eV, and some metals' were off by as large a share or more. A small shift whose initial- and final-state parts nearly cancel can be off by a larger one. A member with unlike atoms of an element gives the sort that its note names. Unless the quantity names an element, that atom can be of another element from one member to the next, as the one that binds comes first. Outside metals each face has its own zero, its vacuum level, so a change of binding energy between faces includes that of their potentials, and spectra wouldn't show it as it stands. Members can differ in their site and coverage, and their own records have the known errors."], "members": [{"member": "NH3", "note": "4f7/2 of surface Hf bonded to 3 O and 4 F, and to N of the species; its sort is unchecked against measurements", "r²SCAN": 1.03, "HSE06": 1.05, "PBEsol": 0.98}, {"member": "H2O", "note": "4f7/2 of surface Hf bonded to 3 O and 4 F, and to O of the species; its sort is unchecked against measurements", "r²SCAN": 1.09, "HSE06": 1.13, "PBEsol": 1.04}, {"member": "HF", "note": "4f7/2 of surface Hf bonded to 3 O and 4 F, and to F of the species; its sort is unchecked against measurements", "r²SCAN": 1.1, "HSE06": 1.14, "PBEsol": 1.05}], "agreement": {"margin": 0.1, "all methods": {"on_each_member's_sign": {"agree": 3, "disagree": 0}, "on_each_pair's_order": {"agree": 0, "disagree": 0, "too_close_to_tell": 3}}, "HSE06 against r²SCAN": {"on_each_member's_sign": {"agree": 3, "disagree": 0}, "on_each_pair's_order": {"agree": 0, "disagree": 0, "too_close_to_tell": 3}, "mean_difference": 0.0333, "mean_absolute_difference_as_percent_of_the_mean_size": 3.1, "mean_absolute_difference_in_changes_between_members_as_percent_of_their_mean_size": null}, "PBEsol against r²SCAN": {"on_each_member's_sign": {"agree": 3, "disagree": 0}, "on_each_pair's_order": {"agree": 0, "disagree": 0, "too_close_to_tell": 3}, "mean_difference": -0.05, "mean_absolute_difference_as_percent_of_the_mean_size": 4.7, "mean_absolute_difference_in_changes_between_members_as_percent_of_their_mean_size": null}}}]}